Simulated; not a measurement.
{"formula": "BiF5", "space_group": "C2/c", "property": "relaxed structure and formation energy", "method": {"name": "r²SCAN+rVV10", "program": "dft", "known_error": "On crystals of molecules or chains in our tests, it missed measured formation enthalpies by 0.07 eV per atom and volumes by 3% on average; but in 131 F-rich crystals, r²SCAN+rVV10, mostly without a U, made every volume smaller than the measured one, by 6% on average. Its competing phases and elements may have used one too. Put on one zero, their energies agreed within 0.13 meV per atom in nine of ten, but about one magnetic run in fifty ended in another state."}, "notes": ["The values with spin–orbit coupling rest on a further run, with no atom moved. All the others leave it out. In our tests on four compounds of Pb, formation energies lay 0.12 eV per atom below measured enthalpies on average without the coupling, and 0.03 below with it.", "The hull is built from a list of measured and predicted phases of these elements, in the same method. Most of those were relaxed by a learned potential and then loosely by DFT, which in a few left the potential's cell as it was.", "Without spin–orbit coupling, which lowers free atoms of Tl, Pb, Bi and Po, the cohesive energy is too high.", "A label such as F1 counts that element's sites, in the structure's order.", "The formation energy is relative to rhombohedral Bi and F₂ molecules.", "The gap of a halide in r²SCAN+rVV10 is typically 25 to 35% too narrow, by our tests."], "caution": "Some of these results are doubtful; see the notes after them.", "values": {"formation_energy_eV_per_atom": -1.973, "energy_above_hull_meV_per_atom": 7, "cohesive_energy_eV_per_atom": 3.14, "band_gap_eV": 2.79, "gap_is_direct": false, "least_direct_gap_eV": 2.85, "density_g_per_cm3": 5.92, "volume_Å3_per_atom": 14.22, "magnetic_order": "none", "formation_energy_with_spin_orbit_eV_per_atom": -1.888, "band_gap_with_spin_orbit_eV": 2.83, "least_direct_gap_with_spin_orbit_eV": 2.89, "dimensions_of_bonding": 1, "is_polar": false, "nearest_neighbours_Å": {"Bi–F": 1.96}, "neighbours": {"Bi": "6 F (2 at 1.96, 2 at 1.97 and 2 at 2.14 Å) [BiF₆ octahedron, angles 87 to 93°]", "F1": "2 Bi at 2.14 Å (136° apart)", "F2": "1 Bi at 1.97 Å", "F3": "1 Bi at 1.96 Å"}, "shortest_distances_of_other_pairs_Å": {"Bi–Bi": 3.98}, "lowest_mixture_of_other_formulas": [{"formula": "Bi4F15", "space_group": "R-3c", "share_of_atoms": 0.792, "formation_energy_eV_per_atom": -2.326, "structure_is_by_analogy": true}, {"formula": "F2", "space_group": "Cmce", "share_of_atoms": 0.208, "formation_energy_eV_per_atom": -0.092, "structure_is_from": "the Materials Project"}], "energy_above_that_mixture_meV_per_atom": -113}, "measured": ["Measured on BiF5 (I4/m): density 5.55 g/cm³ (298 K).", "Measured on BiF5 (tetragonal, I4/m): density 5.4 g/cm³.", "Measured on BiF5 (I4/m): density 5400 kg/m³ (298 K).", "Measured on BiF5 (I4/m): volume 15.26 Å³/atom (diffraction)."], "structure": {"cell": {"a": 9.681, "b": 4.891, "c": 7.96, "beta": 115.15}, "sites": [["Bi", "4a", 0, 0, 0], ["F", "4e", 0, 0.1624, 0.25], ["F", "8f", 0.0952, 0.3296, 0.9542], ["F", "8f", 0.2025, 0.1582, 0.6457]], "relaxed_in": "r²SCAN+rVV10", "before_relaxation": {"source": "a calculated one from the Materials Project", "space_group": "C2/c", "cell": {"a": 9.318, "b": 6.457, "c": 8.421, "beta": 116.82}, "sites": [["Bi", "4a", 0, 0, 0], ["F", "4e", 0, 0.0961, 0.25], ["F", "8f", 0.0125, 0.3011, 0.9486], ["F", "8f", 0.2419, 0.0167, 0.6235]]}}, "notes_on_the_results": {"notes": ["DFT reaches this structure both by itself and after a learned potential has taken the relaxation's first steps. No distortion of lower symmetry was looked for, except any that an order of spins or orbitals brings, so the crystal may be unstable against one.", "The crystal's relaxation moved far from the starting structure.", "Through its 6 F, Bi shares corners with 2 Bi (Bi–F–Bi 136°).", "The strongest bonds, judged by their lengths, form chains, and the shortest contact between those is F–F at 2.78 Å.", "The crystal lies 7 meV per atom above another structure of this formula, a measured one (COD 1537392) in space group I4/m. That structure has a formation energy of −1.980 eV per atom and 14.0 Å³ per atom, and is listed with 6 atoms in its primitive cell. On its own mesh of k-points, that structure's gap is 2.7 eV in r²SCAN+rVV10.", "No moments survive from a start with parallel spins.", "The band gap is indirect, from the zone-boundary point k = (0.5, 0.5, 0) to Γ. The least direct gap lies at Γ. Here k is in the reciprocal axes of the conventional cell."]}, "run_times": {"relaxation_and_ground_state": ["The learned potential PET-MAD, first guess at the structure, which DFT may not use (12 atoms): 13 s on 4 vCPUs (AMD EPYC).", "r²SCAN+rVV10 single point, 3 runs (12 atoms): from 10 s (48 k-points) to 16 s (60 k-points, spin-polarised) on 4 vCPUs (AMD EPYC), summing to 40 s.", "r²SCAN+rVV10 relaxation, 3 runs (12 atoms): from 9 s (36 k-points, 10 steps) to 10 s (240 k-points, 2 steps) on 16 vCPUs (AMD EPYC), summing to 29 s.", "r²SCAN+rVV10 relaxation (12 atoms, 30 k-points, 6 steps): 14 s on 4 vCPUs (AMD EPYC).", "r²SCAN+rVV10 single point with band energies (12 atoms, 60 k-points, bands at 112 k-points): 9 s on 16 vCPUs (AMD EPYC).", "r²SCAN+rVV10 single point with band energies (12 atoms, 60 k-points, bands at 17 k-points): 9 s on 4 vCPUs (AMD EPYC).", "r²SCAN+rVV10+SOC single point with band energies (12 atoms, 48 k-points, bands at 11 k-points): 9 s on 16 vCPUs (AMD EPYC).", "Together these used 18 vCPU-minutes."]}}